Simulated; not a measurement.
{"formula": "KMnAlH6", "space_group": "P-6m2", "property": "a calculation that gave no result", "of": {"calculation": "a fit to the energies of spin orders", "settings": {"transition": "Néel"}}, "method": {"name": "a fit to the energies of spin orders, for the crystal as relaxed in r²SCAN", "program": "The DFT code for the ground state"}, "notes": ["The remaining notes are on the crystal's structure and ground state.", "r²SCAN can choose the wrong magnetic order, or give one to a crystal that really has none."], "caution": "The crystal's structure or ground state is in some doubt; see the notes after the results.", "structure": {"cell": {"a": 4.43, "c": 5.464}, "sites": [["K", "1a", 0, 0, 0], ["Mn", "1d", "1/3", "2/3", 0.5], ["Al", "1f", "2/3", "1/3", 0.5], ["H", "6n", 0.4847, 0.5153, 0.2946]], "relaxed_in": "r²SCAN", "starting_structure": "a calculated one from the Alexandria database"}, "ground_state": {"method": "r²SCAN", "program": "dft", "energy_above_hull_meV_per_atom": 32, "magnetic_order": "antiferromagnetic"}, "notes_on_the_results": {"notes": ["The calculation in r²SCAN gave no ordering temperature. The couplings were to be fitted to the energies of collinear orders. 16 runs were made, in cells of up to 36 atoms, of which 9 are left out, for moments that changed their sizes or directions. The k-meshes have 48 to 128 points. The order's distortion, which is averaged out of the structure, is left out of these runs too. It lowers the calculated order, so the model can understate that order's stability and its ordering temperature. That leaves too few to fix the couplings, so there are no values. Spins that turn over or change size with their order don't follow a Heisenberg model.", "The remaining notes are on the crystal's structure and ground state.", "In its magnetic order, a distortion strains the crystal by up to 2.6% and shifts atoms by up to 0.06 Å, which is averaged out in the structure that is given.", "Without a U, the gap in r²SCAN of a compound with moments on an open d shell can be several times too narrow."]}, "run_times": {"this_calculation": ["r²SCAN single point, 6 runs (18 atoms, spin-polarised): from 15 s (147 k-points) to 40 s (96 k-points) on 4 vCPUs (Intel Xeon), summing to 2.7 min.", "r²SCAN single point, 10 runs (36 atoms, spin-polarised): from 12 s to 38 s (both of those: 48 k-points) on 16 vCPUs (Intel Xeon), summing to 3.5 min.", "Together these used 67 vCPU-minutes."]}}